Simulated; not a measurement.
{"formula": "Co3AsO8", "space_group": "C2/m", "property": "quasiparticle band gap", "method": {"name": "G₀W₀ from HSE06, without phonons or spin–orbit coupling", "program": "VASP 6.6.1", "known_error": "In our tests on 15 magnetic insulators of 3d metals, G₀W₀ from HSE06 was within 0.45 eV of the measured gap, mostly an optical one, in five of divalent manganese, and 0.8 to 1.8 eV too wide in the others, but in one more, which r²SCAN leaves nearly without a gap, it was 1.1 eV too narrow."}, "notes": ["The d orbitals of Co are filled as in the ground state, but neither HSE06 nor G₀W₀ has a U.", "VASP gives the quasiparticle levels, in the ground state's magnetic order, and our own scripts extrapolate them in k-points and basis and interpolate them between k-points.", "The remaining notes are on the crystal's structure and ground state.", "In our tests on oxides, the gap in r²SCAN with a U missed measured ones by 0.5 eV on average, and was about as often too wide as too narrow.", "r²SCAN+U can choose the wrong magnetic order, or give one to a crystal that really has none.", "With a U, an order of the d orbitals can distort a crystal far more than it really does."], "values": {"band_gap_eV": null, "numerical_error_eV": 0.43}, "structure": {"cell": {"a": 9.64, "b": 5.616, "c": 5.621, "beta": 125.65}, "sites": [["Co", "2a", 0, 0, 0], ["Co", "4e", 0.25, 0.25, 0], ["As", "2c", 0, 0, 0.5], ["O", "4i", 0.2351, 0, 0.7544], ["O", "4i", 0.2412, 0, 0.2043], ["O", "8j", 0.012, 0.2224, 0.7547]], "relaxed_in": "r²SCAN+U (U = 2.3 eV on Co)", "starting_structure": "a calculated one, made by putting other elements into a structure from the Materials Project or the Crystallography Open Database and relaxing it with the learned potential PET-OMat"}, "ground_state": {"method": "r²SCAN+U", "program": "our DFT code", "energy_above_hull_meV_per_atom": 139, "band_gap_eV": 1.53, "magnetic_order": "antiferromagnetic"}, "notes_on_the_results": {"notes": ["The gap is roughly 2.1 eV, but its numerical error is too large for it to be given as a value.", "By their charge within the atoms' spheres, the states at the top are 51% Co d and 38% O p, and those at the bottom 83% Co d. In these runs HSE06's own gap is 2.60 eV, and these two states lie 2.70 eV apart in it. The electrons' permittivity ε∞, in the RPA on HSE06's orbitals, is 4.9 on the finest mesh. The quasiparticles' weights Z are 0.71 at the top and 0.69 at the bottom.", "Convergence: meshes of 2 and 8 k-points, with the screening and the empty bands cut off at 100 eV, put the two edge states 2.70 eV apart. Extrapolating the mesh changes that by 0.00 eV, and extrapolating the basis by −0.56 eV. These steps are numerical, and only their sum is G₀W₀'s gap. The basis's effect was found by G₀W₀ from r²SCAN+U on a coarse mesh, with cutoffs of up to 340 eV, and carried to these states by a fit on their orbitals. The gap's numerical error is about ±0.43 eV, mostly from the basis.", "The remaining notes are on the crystal's structure and ground state.", "The crystal's relaxation began in space group R-3m with 12 atoms in the primitive cell, and didn't keep that symmetry."]}, "run_times": {"this_property": ["VASP, G₀W₀@HSE06 quasiparticle energies with ground states in r²SCAN+U and HSE06 (24 atoms, 2 k-points, 688 bands, 100 eV screening cutoff, spin-polarised): 22 min on 16 vCPUs (AMD EPYC).", "VASP, G₀W₀@HSE06 quasiparticle energies with ground states in r²SCAN+U and HSE06 (24 atoms, 2×2×2 k-mesh, 672 bands, 100 eV screening cutoff, spin-polarised): 1.7 h on 32 vCPUs (AMD EPYC).", "VASP, G₀W₀@r²SCAN+U quasiparticle energies with their ground state, 2 runs (100 eV screening cutoff, spin-polarised): 10 min (24 atoms, 2 k-points, 688 bands) and 22 min (12 atoms, 4 k-points, 336 bands) on 16 vCPUs (AMD EPYC).", "VASP, G₀W₀@r²SCAN+U quasiparticle energies with their ground state, 2 runs (24 atoms, 2 k-points, spin-polarised): 51 min (2,464 bands, 260 eV screening cutoff) and 2.3 h (3,648 bands, 340 eV screening cutoff) on 32 vCPUs (AMD EPYC).", "Together these used 171 vCPU-hours."]}}